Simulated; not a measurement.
{"material": "amorphous Fe₆₁Ta₂₀Cr₁₉", "nominal_atomic_percent": {"Cr": 19.0, "Fe": 61.0, "Ta": 20.0}, "how_its_cells_were_made": "The learned potential PET-OMat-S 1.0 cooled 4 melts of about 100 atoms (starting temperature 1700 to 1800 K) at 13 to 14 K/ps, with its pressure corrected to DFT's, to 45% of their starting temperature, and then to 300 K in a few ps. VASP, in r²SCAN at one k-point, with collinear spin from a ferromagnetic start, then relaxed each glass's atoms and volume at 0 K. So fast a quench leaves more disorder than a real glass has, and the composition may really crystallise or unmix.", "cell": "Number 2 of 4. One cell's values scatter about the glass's.", "atoms_in_the_cell": {"Cr": 19, "Fe": 61, "Ta": 20}, "structure": {"method": "A learned potential's quench, relaxed in r²SCAN by VASP.", "cubic_cell_side_angstrom": 11.002, "positions_angstrom": {"Cr": [[5.71, 0.08, 6.8], [8.11, 5.01, 3.14], [5.91, 8.72, 1.46], [10.05, 4.96, 10.48], [2.93, 4.37, 5.52], [1.98, 2.26, 4.39], [10.16, 1.0, 7.95], [1.27, 9.46, 1.06], [3.28, 1.5, 2.77], [9.72, 7.15, 9.66], [10.42, 8.59, 2.27], [8.82, 8.59, 5.92], [3.47, 8.25, 0.51], [8.91, 0.14, 10.33], [5.61, 6.85, 10.78], [4.86, 5.78, 6.98], [9.22, 2.59, 2.7], [0.56, 2.28, 2.74], [7.41, 2.22, 7.38]], "Fe": [[4.52, 2.52, 4.43], [10.7, 3.98, 4.4], [7.39, 0.21, 8.66], [10.81, 8.14, 4.62], [9.6, 9.43, 8.39], [7.99, 1.27, 1.08], [9.63, 3.24, 6.71], [6.35, 1.46, 5.07], [3.62, 10.33, 1.84], [0.78, 5.82, 8.99], [8.89, 3.13, 9.2], [0.3, 3.29, 8.77], [8.21, 2.97, 4.85], [8.35, 7.7, 3.59], [1.88, 1.24, 8.29], [9.6, 5.2, 8.12], [2.27, 2.21, 10.32], [1.51, 4.47, 10.72], [0.53, 4.89, 6.76], [3.23, 6.19, 9.81], [8.33, 3.87, 0.79], [6.0, 7.19, 8.41], [6.11, 4.91, 1.02], [8.0, 0.74, 3.49], [8.13, 9.82, 1.74], [5.32, 3.21, 6.88], [1.6, 4.94, 3.04], [3.62, 8.33, 8.66], [9.43, 10.02, 3.98], [4.07, 3.96, 10.88], [4.25, 1.74, 0.71], [9.97, 9.02, 0.01], [4.76, 8.55, 6.32], [7.62, 5.52, 9.78], [7.5, 8.74, 10.01], [2.19, 3.24, 1.47], [1.15, 6.27, 4.98], [1.64, 0.8, 1.15], [10.43, 6.32, 3.17], [7.06, 9.19, 7.27], [6.72, 7.09, 5.7], [10.86, 7.44, 7.14], [10.33, 1.32, 4.83], [5.43, 9.7, 8.96], [5.43, 4.6, 9.03], [1.12, 9.93, 7.92], [3.33, 5.92, 1.22], [3.44, 1.87, 6.5], [5.74, 0.17, 2.67], [0.98, 2.65, 6.5], [4.31, 8.73, 3.59], [3.84, 6.57, 4.74], [0.41, 10.97, 10.1], [10.19, 0.16, 1.8], [8.27, 7.18, 7.81], [3.49, 10.45, 7.48], [8.36, 0.22, 6.05], [7.32, 4.82, 7.35], [10.51, 4.44, 1.79], [10.64, 10.08, 6.08], [1.55, 0.41, 6.05]], "Ta": [[1.2, 10.55, 3.57], [8.47, 6.76, 1.09], [2.87, 3.92, 8.3], [3.9, 10.94, 4.78], [6.0, 10.95, 0.08], [6.63, 9.56, 4.39], [0.63, 6.63, 0.76], [4.09, 4.28, 2.84], [10.63, 2.36, 0.16], [6.09, 4.58, 4.9], [6.45, 2.7, 2.51], [6.65, 2.76, 10.36], [2.14, 8.81, 5.7], [5.88, 6.72, 2.97], [1.21, 8.29, 9.64], [2.45, 6.62, 7.27], [9.16, 5.8, 5.52], [3.03, 10.62, 10.17], [4.67, 1.58, 8.89], [2.08, 7.68, 2.99]]}}, "density": {"method": "The volume that VASP's r²SCAN gave after the learned potential's quench.", "known_error": "Against 31 measured amorphous metals it was 3% high on average, and its root-mean-square error in a change was 9%.", "g_per_cm3": 9.99}}